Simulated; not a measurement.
{"material": "amorphous SiO₂/largely crystalline HfO₂ with an oxide layer of 75% La and 25% Al", "family": "dipole layers between amorphous silica and largely crystalline hafnia", "design": {"dopant": "La", "codopant": "Al", "share": 25}, "added_cations_1e14_per_cm2": {"Al": 1.81, "La": 5.44}, "method": "Learned potentials made this structure. NEP89 quenched the two films, and PET-MAD relaxed them, and then, with every mass set to 25 u, melted the middle of the stack at 5000 K, held it at 3200 K for 4.5 ps, cooled it to 1400 K in 9 ps and then to 100 K, and relaxed it. r²SCAN at 500 eV (PAW, Γ point, dipole correction) then relaxed it for up to 12 steps, towards 0.12 eV/Å. Atoms tagged 0 stayed where the potentials put them, and those tagged 2 moved as one body. The undoped stacks' and crystalline oxides' values were calculated beforehand in the DFT code, with the same PAW files. A threshold shift is the vacuum step of a blank, which is the same stack with a layer of HfO₂, less this stack's.", "check_against_measurements": "This method missed its check: for six elements, differences between mean shifts were 0.32 V off, where 0.25 was allowed and predicting no change gives 0.44. That supports a large change's direction, and not its size. The other quantities are unchecked. Measured with Al alone, in other stacks: +40 mV for each 10¹⁴/cm² (Suarez-Segovia et al., IEEE Electron Device Letters), and +0.12 V for 0.56 nm of its oxide (Zheng et al., IEEE Transactions on Electron Devices, 2022).", "limits": "There is no silicon channel, gate metal or fixed charge, and the layer was put at the interface by hand. The potentials have no explicit long-range electrostatics. PET-MAD's energies favour large dipoles more than r²SCAN's do, so it probably exaggerates differences between layers. The slab's free faces can set its gap. The melt's height is fixed by an assumed volume for each oxide, which the added thickness mostly repeats.", "note": "This is one small glass. Its step scatters from glass to glass by 0.6 to 1.2 V, depending on the layer, so only the mean of many is a prediction. A state's shares are as the DFT code divides it among the atoms, and another division would give other shares.", "zero_of_the_shifts": "The blank only adds HfO₂ to HfO₂, which should shift nothing, yet its vacuum step lies 0.26 ± 0.05 V from that of the stack with no layer, for an unknown cause. So the zero of these shifts is unsure by about that much, and those from the blank were mostly more negative than the measured ones.", "threshold_shift_of_all_cells_V": {"mean": -0.486, "standard_error": 0.073, "cells": 128, "mean_from_the_stack_with_no_layer": -0.221}, "r2SCAN": {"vacuum_step_hafnia_less_silica_eV": -1.551, "slab_gap_eV": 3.657, "highest_filled_state_shares": {"Si": 0.03, "O": 0.95, "Hf": 0.01, "Al": 0.0, "La": 0.02}, "lowest_empty_state_shares": {"Si": 0.0, "O": 0.46, "Hf": 0.52, "Al": 0.01, "La": 0.01}, "threshold_shift_V": -0.541, "largest_force_left_eV_per_angstrom": 0.076, "dopants": {"Al": {"effective_coordination_number": 3.79, "oxygen_bond_angstrom": 1.757, "share_of_its_oxygens_on_Si": 0.38, "share_of_its_oxygens_on_Hf": 0.62}, "La": {"effective_coordination_number": 5.21, "oxygen_bond_angstrom": 2.407, "share_of_its_oxygens_on_Si": 0.52, "share_of_its_oxygens_on_Hf": 0.48}}, "Si_O_Si_bridges": 41, "oxygens_on_one_Si": 14, "O_O_bonds": 0}, "structure_from_the_learned_potentials": {"cell_angstrom": [10.5, 10.5, 29.0], "elements": "Si O Si Si Si O O O O Si O O Si O O O O O Si O O Si O O Si Si O Si O Si O O O O Si O O Si O Si O O O Si Si O Si Si Si O Si O O O Si O O O O O O O O Si O O O O O Si O O O Hf Hf Hf Hf Hf Hf O Hf O Hf O O O O O Hf Hf O O O O Hf O O O Hf O O O O O Hf O O O O Hf Hf Hf Hf O O O O O O O O Hf O Hf O O O Hf O O O O Hf O O O O Hf O Hf O O Hf O O Al O La O Al O La O O O La La O O O O La O La", "tags": "11110110001110111110001100100110001001000111100100111100011001000011011112122121111121212221122221111212121121221211221111211221112211222222122211111111111111111111", "positions_angstrom": [[9.275, 8.507, 11.689], [8.71, 8.601, 13.248], [9.457, 9.2, 14.662], [2.48, 7.565, 9.346], [8.864, 7.868, 6.24], [9.174, 4.015, 10.199], [10.348, 2.085, 11.671], [5.533, 2.681, 6.577], [7.373, 4.471, 5.937], [2.384, 2.802, 8.793], [10.185, 9.861, 11.422], [5.551, 3.283, 12.374], [6.107, 3.518, 13.911], [10.433, 10.126, 8.468], [5.212, 10.48, 10.405], [8.896, 1.145, 9.734], [10.032, 7.08, 11.654], [3.08, 1.494, 9.493], [7.522, 7.587, 9.225], [9.747, 3.645, 5.288], [7.304, 3.575, 8.381], [9.928, 2.061, 5.668], [4.709, 3.802, 14.841], [9.4, 7.982, 15.744], [4.35, 5.27, 8.697], [6.373, 3.944, 7.088], [3.282, 8.868, 9.932], [0.784, 9.171, 7.456], [3.167, 4.187, 8.578], [0.898, 6.221, 11.858], [0.642, 4.605, 11.792], [6.188, 0.344, 5.558], [8.029, 0.079, 7.404], [1.421, 7.861, 8.141], [0.058, 3.447, 10.788], [2.064, 2.247, 7.329], [4.922, 0.519, 7.911], [4.783, 3.587, 10.972], [10.311, 8.581, 6.319], [8.949, 4.845, 6.07], [3.718, 6.763, 8.776], [1.523, 6.602, 13.276], [6.75, 2.166, 14.412], [8.438, 4.621, 8.916], [4.658, 1.117, 9.406], [1.906, 10.106, 6.772], [2.13, 1.106, 6.196], [9.335, 0.824, 11.282], [5.07, 1.144, 6.411], [5.334, 5.141, 7.428], [5.129, 0.148, 17.013], [5.97, 8.082, 9.443], [5.364, 2.472, 9.904], [7.728, 5.992, 9.426], [7.746, 10.481, 5.798], [3.649, 1.097, 5.612], [9.071, 6.394, 5.565], [5.069, 4.982, 10.146], [3.243, 3.463, 11.384], [9.815, 1.931, 7.297], [0.899, 1.515, 5.197], [4.806, 8.549, 11.986], [9.45, 4.824, 7.627], [9.256, 0.728, 8.236], [8.181, 7.773, 7.725], [7.981, 8.925, 5.358], [1.82, 6.804, 10.621], [8.057, 0.656, 12.174], [8.751, 1.072, 5.081], [4.91, 8.871, 10.435], [8.248, 8.416, 10.437], [1.006, 3.133, 9.546], [4.773, 0.53, 15.527], [7.048, 9.183, 23.49], [3.419, 10.458, 19.803], [8.798, 6.599, 22.391], [5.296, 1.347, 22.389], [5.446, 7.401, 18.368], [5.296, 6.597, 22.392], [1.578, 3.828, 19.65], [8.767, 7.833, 18.578], [9.046, 9.922, 18.248], [6.687, 4.649, 19.854], [8.648, 4.172, 19.381], [1.795, 10.478, 23.86], [5.28, 0.77, 20.232], [0.051, 5.19, 21.912], [1.808, 6.29, 20.269], [0.048, 9.186, 23.491], [1.796, 6.597, 22.396], [0.044, 10.44, 21.907], [1.891, 1.203, 20.322], [5.121, 3.626, 20.233], [3.545, 10.435, 21.905], [0.047, 3.934, 23.493], [7.048, 2.46, 22.101], [1.795, 2.784, 23.916], [5.578, 6.324, 20.126], [3.4, 4.618, 19.834], [0.054, 4.31, 17.722], [8.878, 6.671, 20.227], [8.798, 8.035, 23.918], [2.408, 4.814, 16.134], [5.296, 10.476, 23.861], [7.086, 0.088, 19.76], [0.048, 7.716, 22.101], [7.369, 6.952, 17.6], [3.572, 3.461, 18.034], [8.795, 10.476, 23.865], [8.512, 4.016, 17.256], [8.798, 1.348, 22.39], [3.547, 9.184, 23.489], [0.156, 0.435, 19.557], [1.797, 8.037, 23.919], [9.1, 5.199, 15.801], [6.923, 8.683, 19.391], [7.049, 10.434, 21.905], [3.546, 7.71, 22.103], [3.917, 8.547, 19.328], [1.41, 9.35, 19.476], [0.092, 6.856, 18.347], [4.329, 4.711, 16.608], [0.046, 2.468, 22.098], [1.632, 3.094, 17.444], [0.487, 9.544, 14.344], [7.048, 7.71, 22.102], [8.794, 5.226, 23.862], [10.491, 5.187, 19.66], [8.784, 1.095, 20.248], [5.055, 6.607, 16.242], [5.297, 2.784, 23.915], [3.543, 5.183, 21.909], [2.123, 7.639, 18.718], [3.697, 6.083, 18.369], [7.044, 5.184, 21.907], [3.546, 2.461, 22.102], [5.295, 5.225, 23.865], [3.546, 3.932, 23.492], [8.798, 2.785, 23.918], [1.794, 1.349, 22.387], [8.715, 2.155, 16.959], [5.297, 8.035, 23.916], [7.047, 3.932, 23.49], [1.797, 5.227, 23.872], [6.95, 4.856, 13.91], [8.312, 0.506, 16.885], [5.12, 8.989, 17.039], [2.489, 9.082, 12.613], [1.944, 8.093, 16.853], [4.75, 8.2, 15.434], [0.801, 1.288, 17.939], [0.762, 6.431, 15.652], [8.486, 10.35, 15.284], [6.182, 8.555, 14.557], [6.444, 4.453, 17.768], [7.456, 6.679, 14.99], [2.181, 10.452, 15.797], [1.836, 2.235, 15.666], [3.832, 0.546, 17.924], [3.296, 8.605, 14.633], [6.619, 0.521, 17.663], [6.282, 0.134, 13.482], [2.8, 0.679, 13.418], [2.702, 2.876, 13.552]]}, "structure_after_r2SCAN": {"cell_angstrom": [10.5, 10.5, 29.0], "elements": "Si O Si Si Si O O O O Si O O Si O O O O O Si O O Si O O Si Si O Si O Si O O O O Si O O Si O Si O O O Si Si O Si Si Si O Si O O O Si O O O O O O O O Si O O O O O Si O O O Hf Hf Hf Hf Hf Hf O Hf O Hf O O O O O Hf Hf O O O O Hf O O O Hf O O O O O Hf O O O O Hf Hf Hf Hf O O O O O O O O Hf O Hf O O O Hf O O O O Hf O O O O Hf O Hf O O Hf O O Al O La O Al O La O O O La La O O O O La O La", "tags": "11110110001110111110001100100110001001000111100100111100011001000011011112122121111121212221122221111212121121221211221111211221112211222222122211111111111111111111", "positions_angstrom": [[9.346, 8.534, 11.617], [8.964, 8.564, 13.237], [9.609, 9.334, 14.612], [2.507, 7.608, 9.314], [8.864, 7.868, 6.24], [9.178, 4.033, 10.202], [10.372, 2.109, 11.649], [5.533, 2.681, 6.577], [7.373, 4.471, 5.937], [2.384, 2.802, 8.793], [10.294, 9.862, 11.325], [5.53, 3.239, 12.307], [6.308, 3.687, 13.718], [10.433, 10.126, 8.468], [5.222, 10.489, 10.418], [8.909, 1.17, 9.726], [10.045, 7.081, 11.465], [3.078, 1.489, 9.496], [7.534, 7.599, 9.218], [9.747, 3.645, 5.288], [7.304, 3.575, 8.381], [9.928, 2.061, 5.668], [4.989, 3.984, 14.725], [9.498, 8.208, 15.816], [4.35, 5.27, 8.697], [6.373, 3.944, 7.088], [3.308, 8.95, 9.791], [0.784, 9.171, 7.456], [3.167, 4.187, 8.578], [0.915, 6.276, 11.79], [0.7, 4.657, 11.723], [6.188, 0.344, 5.558], [8.029, 0.079, 7.404], [1.421, 7.861, 8.141], [0.074, 3.476, 10.772], [2.064, 2.247, 7.329], [4.922, 0.519, 7.911], [4.811, 3.602, 10.886], [10.311, 8.581, 6.319], [8.949, 4.845, 6.07], [3.718, 6.763, 8.776], [1.485, 6.716, 13.211], [7.048, 2.383, 14.206], [8.436, 4.629, 8.917], [4.652, 1.11, 9.396], [1.906, 10.106, 6.772], [2.13, 1.106, 6.196], [9.421, 0.822, 11.242], [5.07, 1.144, 6.411], [5.334, 5.141, 7.428], [5.345, 0.4, 16.77], [5.986, 8.118, 9.355], [5.379, 2.471, 9.84], [7.735, 6.006, 9.428], [7.746, 10.481, 5.798], [3.649, 1.097, 5.612], [9.071, 6.394, 5.565], [5.133, 5.001, 10.108], [3.262, 3.532, 11.248], [9.815, 1.931, 7.297], [0.899, 1.515, 5.197], [4.755, 8.44, 11.858], [9.45, 4.824, 7.627], [9.256, 0.728, 8.236], [8.181, 7.773, 7.725], [7.981, 8.925, 5.358], [1.901, 6.889, 10.628], [8.171, 0.528, 12.136], [8.751, 1.072, 5.081], [4.917, 8.868, 10.349], [8.231, 8.456, 10.438], [0.994, 3.134, 9.517], [4.96, 0.822, 15.302], [7.298, 9.43, 23.231], [3.657, 10.709, 19.559], [9.048, 6.845, 22.132], [5.546, 1.594, 22.129], [5.682, 7.664, 18.119], [5.546, 6.843, 22.133], [1.767, 4.091, 19.382], [9.0, 8.083, 18.187], [9.252, 10.196, 18.016], [6.914, 4.942, 19.585], [8.869, 4.439, 19.121], [2.045, 10.724, 23.6], [5.532, 1.01, 19.978], [0.301, 5.437, 21.652], [2.058, 6.523, 20.026], [0.297, 9.432, 23.231], [2.046, 6.844, 22.136], [0.294, 10.686, 21.647], [2.135, 1.461, 20.072], [5.372, 3.908, 20.001], [3.795, 10.681, 21.645], [0.297, 4.18, 23.233], [7.298, 2.707, 21.841], [2.045, 3.03, 23.657], [5.811, 6.606, 19.89], [3.612, 4.853, 19.595], [0.257, 4.595, 17.418], [9.139, 6.954, 19.941], [9.048, 8.281, 23.658], [2.641, 4.978, 15.898], [5.546, 10.722, 23.602], [7.336, 0.324, 19.501], [0.298, 7.962, 21.841], [7.565, 7.053, 17.409], [3.784, 3.676, 17.836], [9.045, 10.723, 23.606], [8.704, 4.243, 17.004], [9.048, 1.594, 22.131], [3.797, 9.43, 23.23], [0.389, 0.688, 19.317], [2.047, 8.284, 23.66], [9.221, 5.384, 15.498], [7.166, 8.931, 19.07], [7.299, 10.68, 21.646], [3.796, 7.956, 21.844], [4.168, 8.807, 19.086], [1.664, 9.62, 19.203], [0.351, 7.097, 18.1], [4.583, 4.926, 16.437], [0.296, 2.714, 21.838], [1.841, 3.351, 17.212], [0.644, 9.639, 14.29], [7.298, 7.957, 21.842], [9.044, 5.472, 23.603], [10.692, 5.461, 19.397], [9.017, 1.352, 20.005], [5.278, 6.828, 15.985], [5.547, 3.03, 23.656], [3.793, 5.429, 21.65], [2.374, 7.893, 18.505], [3.945, 6.306, 18.133], [7.294, 5.431, 21.648], [3.796, 2.707, 21.842], [5.545, 5.471, 23.605], [3.796, 4.178, 23.233], [9.048, 3.031, 23.659], [2.044, 1.596, 22.128], [8.954, 2.392, 16.755], [5.547, 8.281, 23.656], [7.297, 4.178, 23.231], [2.047, 5.473, 23.612], [7.043, 5.069, 13.482], [8.507, 0.762, 16.657], [5.347, 9.242, 16.766], [2.524, 9.197, 12.474], [2.208, 8.268, 16.642], [4.947, 8.404, 15.185], [1.018, 1.547, 17.721], [0.912, 6.567, 15.555], [8.672, 10.546, 15.101], [6.356, 8.789, 14.283], [6.617, 4.622, 17.502], [7.588, 6.84, 14.687], [2.374, 10.623, 15.638], [1.982, 2.411, 15.468], [4.053, 0.785, 17.685], [3.477, 8.826, 14.444], [6.822, 0.782, 17.422], [6.237, 0.396, 13.26], [2.978, 0.811, 13.244], [2.943, 3.039, 13.472]]}, "run_times": ["melt and quench of 2 cells with the learned potential PET-MAD, 64 runs (164 atoms): 2,437 to 4,564 s each on 4 vCPUs (AMD EPYC, Intel Xeon).", "r²SCAN relaxation, 128 runs (164 atoms): 139 to 1,220 s each on 16 vCPUs (AMD EPYC, Intel Xeon).", "HSE06 single point, 4 runs (164 atoms): 522 to 1,167 s each on 16 vCPUs (AMD EPYC, Intel Xeon)."]}